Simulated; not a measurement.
{"formula": "C28H22Ag2Cl2O8", "space_group": "P-1", "property": "relaxed structure and formation energy", "method": {"name": "r²SCAN+rVV10", "program": "dft", "known_error": "On molecular and organic crystals with hydrogen in our tests, none with a Hubbard U, it put 14 formation energies 0.1 eV per atom below their measured enthalpies, and made volumes 5% too small, on average. Its competing phases and elements may have used any of our builds. Put on one zero, their energies agreed within 0.13 meV per atom in nine of ten, but about one magnetic run in fifty ended in another state."}, "notes": ["The hull is built from a list of measured and predicted phases of these elements, in the same method. Most of those were relaxed by a learned potential and then loosely by DFT, which in a few left the potential's cell as it was.", "In our tests the cohesive energies of 22 transition metals missed by 0.4 eV per atom on average, and a compound carries its elements' errors in proportion.", "The formation energy leaves out zero-point energy, which matters with so much hydrogen.", "An organic compound can lie far above the hull and still keep, since its bonds change only over high barriers.", "The groups are judged by their atoms' distances, and leave out bonds to metals.", "A label such as H1 counts that element's sites, in the structure's order.", "The formation energy is relative to fcc Ag, H₂ molecules, graphite, O₂ molecules and Cl₂ molecules.", "Our list of phases has no other structure of this formula, so none was compared.", "r²SCAN+rVV10 puts Cu's and Ag's filled d levels too high, so such a compound's gap is typically 0.6 to 1.1 eV too narrow, and can close."], "values": {"formation_energy_eV_per_atom": -0.003, "energy_above_hull_meV_per_atom": 490, "cohesive_energy_eV_per_atom": 4.83, "band_gap_eV": 2.04, "gap_is_direct": true, "least_direct_gap_eV": 2.04, "density_g_per_cm3": 2.09, "volume_Å3_per_atom": 9.92, "magnetic_order": "none", "covalent_groups_of_non_metals_per_formula_unit": {"C28H22": 1, "ClO4": 2}, "dimensions_of_bonding": 1, "is_polar": false, "nearest_neighbours_Å": {"H–C": 1.08, "C–C": 1.36, "O–Cl": 1.44, "Ag–O": 2.36}, "neighbours": {"Ag": "3 O (1 at 2.36 and 2 at 2.63 Å) and 4 C at 2.40 to 2.51 Å [1 more C at 3.01 Å]", "H1, H2, H3, H4, H5, H6, H7, H8, H9, H10 and H11": "1 C at 1.08 to 1.09 Å", "C1, C3, C7 and C8": "1 H at 1.08 to 1.09 Å, 2 C at 1.40 to 1.42 Å (C–C–C 120 to 121°) and 1 Ag at 2.40 to 2.51 Å", "C2, C4, C6, C9, C10, C12 and C13": "1 H at 1.08 to 1.09 Å and 2 C at 1.36 to 1.43 Å (C–C–C 119 to 125°)", "C5, C11 and C14": "3 C at 1.36 to 1.48 Å", "O1": "1 Cl at 1.48 Å and 2 Ag at 2.36 and 2.63 Å", "O2 and O4": "1 Cl at 1.44 Å", "O3": "1 Cl at 1.45 Å and 1 Ag at 2.63 Å (Cl–O–Ag 98°)", "Cl": "4 O (2 at 1.44, 1 at 1.45 and 1 at 1.48 Å)"}, "lowest_mixture_of_other_formulas": [{"formula": "(H3O)Cl·3H2O", "space_group": "P2_1", "share_of_atoms": 0.452, "formation_energy_eV_per_atom": -1.045, "structure_is_by_analogy": true}, {"formula": "C", "share_of_atoms": 0.435}, {"formula": "CH4", "space_group": "I-43m", "share_of_atoms": 0.081, "formation_energy_eV_per_atom": -0.258, "structure_is_from": "the Materials Project"}, {"formula": "Ag", "share_of_atoms": 0.032}], "energy_above_that_mixture_meV_per_atom": 490}, "structure": {"cell": {"a": 7.929, "b": 8.729, "c": 10.233, "alpha": 108.53, "beta": 94.05, "gamma": 110.65}, "sites": [["Ag", "2i", 0.0858, 0.2518, 0.1389], ["H", "2i", 0.1018, 0.248, 0.5115], ["H", "2i", 0.0919, 0.5327, 0.7595], ["H", "2i", 0.1591, 0.4792, 0.407], ["H", "2i", 0.208, 0.9876, 0.5464], ["H", "2i", 0.2435, 0.5427, 0.0491], ["H", "2i", 0.3497, 0.3015, 0.9766], ["H", "2i", 0.3394, 0.7546, 0.296], ["H", "2i", 0.3596, 0.5269, 0.5984], ["H", "2i", 0.3528, 0.0643, 0.9604], ["H", "2i", 0.4582, 1.0012, 0.7159], ["H", "2i", 0.4521, 0.277, 0.5298], ["C", "2i", 0.0275, 0.3675, 0.3743], ["C", "2i", 0.0062, 0.7589, 0.5637], ["C", "2i", 0.1143, 0.6391, 0.7206], ["C", "2i", 0.1808, 0.8909, 0.5959], ["C", "2i", 0.2903, 0.7751, 0.7551], ["C", "2i", 0.3212, 0.8991, 0.6911], ["C", "2i", 0.3251, 0.5238, 0.1276], ["C", "2i", 0.382, 0.3837, 0.0872], ["C", "2i", 0.3846, 0.647, 0.2658], ["C", "2i", 0.4465, 0.5128, 0.6763], ["C", "2i", 0.4429, 0.7848, 0.854], ["C", "2i", 0.4722, 0.0717, 0.0248], ["C", "2i", 0.4999, 0.3717, 0.6374], ["C", "2i", 0.4973, 0.3618, 0.186], ["O", "2i", -0.0289, 0.9566, 0.1244], ["O", "2i", 0.0682, 0.2391, 0.7536], ["O", "2i", 0.1243, 0.7633, 0.0792], ["O", "2i", 0.2187, 1.0032, 0.2984], ["Cl", "2i", 0.0635, 0.8705, 0.1901]], "relaxed_in": "r²SCAN+rVV10", "before_relaxation": {"source": "a measured one from the Crystallography Open Database", "space_group": "P-1", "cell": {"a": 8.22, "b": 8.916, "c": 10.396, "alpha": 108.19, "beta": 93.82, "gamma": 112.03}, "sites": [["Ag", "2i", 0.0857, 0.2346, 0.1429], ["H", "2i", 0.0761, 0.2488, 0.4907], ["H", "2i", 0.0945, 0.561, 0.7732], ["H", "2i", 0.135, 0.4552, 0.3861], ["H", "2i", 0.2126, 0.9664, 0.5546], ["H", "2i", 0.2608, 0.5281, 0.067], ["H", "2i", 0.3475, 0.298, 0.9962], ["H", "2i", 0.363, 0.7286, 0.2937], ["H", "2i", 0.3674, 0.5332, 0.6138], ["H", "2i", 0.3731, 0.0661, 0.9704], ["H", "2i", 0.4424, 0.9817, 0.7095], ["H", "2i", 0.4486, 0.302, 0.5486], ["C", "2i", 0.0177, 0.3652, 0.3652], ["C", "2i", 0.0176, 0.7564, 0.5716], ["C", "2i", 0.119, 0.6439, 0.7295], ["C", "2i", 0.1881, 0.8843, 0.599], ["C", "2i", 0.2924, 0.7768, 0.7592], ["C", "2i", 0.3248, 0.8936, 0.6919], ["C", "2i", 0.3376, 0.5158, 0.1316], ["C", "2i", 0.3883, 0.3775, 0.0893], ["C", "2i", 0.3977, 0.6349, 0.266], ["C", "2i", 0.4424, 0.5217, 0.6803], ["C", "2i", 0.4429, 0.788, 0.8572], ["C", "2i", 0.474, 0.0716, 0.025], ["C", "2i", 0.4916, 0.3841, 0.6408], ["C", "2i", 0.4999, 0.3558, 0.1847], ["O", "2i", 0.0013, 0.9392, 0.1101], ["O", "2i", 0.0752, 0.2283, 0.7561], ["O", "2i", 0.113, 0.7354, 0.0971], ["O", "2i", 0.2127, 0.9904, 0.2974], ["Cl", "2i", 0.0656, 0.8591, 0.1907]]}}, "measured": ["Measured at 295 K: a = 8.220 Å, b = 8.916 Å, c = 10.396 Å, α = 108.19°, β = 93.82° and γ = 112.03° (Inorganic Chemistry, 2000; COD 4321587). The relaxed volume is 6.3% smaller. In the measured cell, the relaxed fractional coordinates put the farthest atom 0.36 Å from its measured place. One Ag atom's 2 nearest O in the measured crystal lie at a mean of 2.43 Å, and in the relaxed one the same atoms lie at a mean of 2.49 Å. One Cl atom's 4 nearest O in the measured crystal lie at a mean of 1.42 Å, and in the relaxed one the same atoms lie at a mean of 1.45 Å. Either the calculation or the measurement may be at fault, since published coordinates are often much less sure than the cell."], "notes_on_the_results": {"notes": ["DFT reaches this structure both by itself and after a learned potential has taken the relaxation's first steps. No distortion of lower symmetry was looked for, except any that an order of spins or orbitals brings, so the crystal may be unstable against one.", "Its volume ends 6% smaller than in the measured structure from which it began. The calculation leaves out thermal and zero-point expansion.", "Through its 4 C and 3 O, Ag shares edges with 1 Ag and 1 Cl, and a corner with 1 Cl. Through its 4 O, Cl shares an edge with 1 Ag, and a corner with 1 Ag.", "The strongest bonds, judged by their lengths, form chains, and the shortest contact between those is H–H at 2.22 Å. Between atoms other than H it is C–C at 3.04 Å.", "No moments survive from a start with parallel spins.", "The band gap is direct, at the zone-boundary point k = (0.5, −0.5, 0). Here k is in the reciprocal axes of the conventional cell."]}, "run_times": {"relaxation_and_ground_state": ["The learned potential PET-MAD, first guess at the structure, which DFT may not use (62 atoms): 51 s on 4 vCPUs (AMD EPYC).", "r²SCAN+rVV10 single point, 2 runs (62 atoms, 18 k-points, spin-polarised): 22 s each on 16 vCPUs (AMD EPYC).", "r²SCAN+rVV10 relaxation, 3 runs (62 atoms): from 31 s (12 k-points, 11 steps) to 51 s (18 k-points, 16 steps) on 16 vCPUs (AMD EPYC), summing to 2.0 min.", "r²SCAN+rVV10 single point with band energies, 2 runs (62 atoms, 18 k-points): 22 s (bands at 38 k-points) and 86 s (bands at 95 k-points) on 16 vCPUs (AMD EPYC).", "Together these used 76 vCPU-minutes."]}}